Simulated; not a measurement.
{"formula": "Rh2Pt5", "space_group": "C2/m", "property": "magnetocrystalline anisotropy and orbital moments", "method": {"name": "r²SCAN with spin–orbit coupling, in the projected form, by second variation, summed by tetrahedra, without the spins' canting", "program": "dft", "known_error": "On 20 ferromagnetic metals in our tests, given their measured structures and orders, it had the measured easy direction for 16 and the anisotropy constant within a factor of two for 10, but another order can reverse its sign. r²SCAN has no unique form for spins that can tilt. On 60 random magnets with small cells, in the DFT code but with smearing, older PAW data and coarser k-meshes, the spin–orbit part in its multicollinear form, which we trust less, differed from the projected form's by a median of 21%, and had the other sign for 6."}, "notes": ["The anisotropy field is 2K/M, the magnetic hardness is √(K/μ₀M²), and the bound on the energy product is for a coercivity as large as that field.", "With so heavy an element, second variation can be a third off a self-consistent result.", "The anisotropy is for 0 K, and includes the dipolar energy. We haven't tested the orbital moments against measurements.", "An element's sites are numbered as they come in the structure.", "The remaining notes are on the crystal's structure and ground state.", "The magnetic orders were compared without spin–orbit coupling, which is strong on Rh, and can change which is lowest.", "r²SCAN can give a metal moments that are too large, or that the real one lacks, and can choose the wrong order."], "values": {"anisotropy_constant_MJ_per_m3": 4.65, "anisotropy_energy_meV_per_magnetic_atom": 1.5, "easy_axis": "[2 0 −1]", "hard_axis": "[103]", "direction_is_clear_of_the_k_point_error": true, "anisotropy_field_T": 27, "magnetic_hardness_parameter": 5.52, "bound_on_the_energy_product_kJ_per_m3": 38, "spin_magnetisation_T": 0.44, "orbital_moments_μB": {"spins along [2 0 −1]": {"Rh": 0.027, "Pt1": 0.086, "Pt2": 0.075, "Pt3": 0.089}, "spins along b": {"Rh": 0.045, "Pt1": 0.082, "Pt2": 0.068, "Pt3": 0.081}}}, "structure": {"cell": {"a": 8.759, "b": 3.899, "c": 6.193, "beta": 98.03}, "sites": [["Rh", "4i", 0.2835, 0, 0.8582], ["Pt", "2a", 0, 0, 0], ["Pt", "4i", 0.1439, 0, 0.4304], ["Pt", "4i", 0.4287, 0, 0.2787]], "relaxed_in": "r²SCAN", "starting_structure": "a calculated one from the Alexandria database"}, "ground_state": {"method": "r²SCAN", "program": "dft", "energy_above_hull_meV_per_atom": 4, "magnetic_order": "ferromagnetic"}, "notes_on_the_results": {"notes": ["Spin–orbit coupling is added to the collinear state by second variation. In r²SCAN the spin moments within atomic spheres are Rh 1.03, Pt1 0.44, Pt2 0.36, Pt3 0.42 μB. The magnetic atoms are taken to be those of Rh.", "The easiest direction is [2 0 −1]. Spins along b cost 1.52 meV per magnetic atom more, and along [103], the hardest, 2.09. The barrier between the first two is K = 4.65 MJ/m³, to within about 0.42 from the k-points and how they are summed.", "In meV per magnetic atom, the energy along b less that along [2 0 −1] is made of +1.25 from spin–orbit coupling in second variation with smearing, +0.27 from removing the smearing and +0.00 from the dipolar fields between the atoms (without a sample's shape). Half the change in each element's spin–orbit energy is Rh −0.26, Pt +1.60. That splits what two elements cause together equally between them, and would add up to the first part if second order were exact.", "Orbital moments are means over a site's atoms, projected on orthogonalised (Löwdin) atomic orbitals, in second variation, and positive where parallel to the atom's spin.", "The dipolar part is summed over the spin density of the run without spin–orbit coupling. It leaves out each atom's field on itself, taking an atom to be all the points that lie nearest to it.", "In its projected form, r²SCAN sees the spin density only along the direction that is being tested, so a tilt of the spins away from that direction has no exchange field. Symmetry lets the spins cant when they lie along some of these directions. The projected form leaves out the energy of that canting, which can exceed the whole anisotropy, and reverse its sign.", "The finest k-mesh has 10,800 points. The directions' energies are summed on it by tetrahedra, which have no smearing but converge more slowly with the k-mesh. The density, the spin and orbital moments and the elements' shares have a Gaussian smearing of 0.1 eV. The PAW data and the cutoff, of 627 eV, are the defaults of the DFT code."]}, "run_times": {"this_property": ["r²SCAN single point (7 atoms, 400 k-points, spin-polarised): 19 s on 8 vCPUs (Intel Xeon).", "NumPy and SciPy, dipolar sum over the spin density: 3 s on 8 vCPUs (Intel Xeon).", "r²SCAN single point with force-theorem magnetic anisotropy, continued from the converged state, 2 runs (7 atoms, 400 k-points, spin-polarised): 3.2 min (3,200-point k-mesh for the non-self-consistent bands) and 7.8 min (10,800-point k-mesh for the non-self-consistent bands) on 8 vCPUs (Intel Xeon).", "Together these used 91 vCPU-minutes."]}}